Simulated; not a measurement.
{"formula": "Rb4YPu3O12", "space_group": "Immm", "property": "electric field gradients and quadrupole couplings", "method": {"name": "r²SCAN+U (U = 1 eV on Pu)", "program": "dft", "known_error": "In our tests on 74 crystals, none a known magnet or with a U, 83 quadrupole couplings lay typically 10% from the measured ones, but small ones can be far off, and in four salts with nearly degenerate d orbitals Fe's Mössbauer splittings were mostly 1.6 to 3 times too large."}, "notes": ["The gradients are for atoms at rest. Vzz is the tensor's principal value of largest size. A coupling is the size of eQVzz/h, for the isotope's tabulated quadrupole moment Q (Stone, IAEA, INDC(NDS)-0833, 2021). A site's number counts its element's sites in the structure's order.", "Spin–orbit coupling is left out, which can move the gradients at and beside Pu. In our tests it moved some heavy elements' by next to nothing, and Bi's in Bi₂Se₃ by over half.", "The remaining notes are on the crystal's structure and ground state.", "With spin–orbit coupling a gap in r²SCAN+U is usually too narrow, so it needn't be nearer the real one than the gap without.", "r²SCAN+U can choose the wrong magnetic order, or give one to a crystal that really has none.", "With a U, an order of the f orbitals can distort a crystal far more than it really does."], "caution": "The crystal's structure or ground state is in some doubt; see the notes after the results.", "values": {"sites": {"Rb": {"Vzz_1e21_V_per_m2": -1.56, "asymmetry": 0.77, "isotope": "87Rb", "quadrupole_coupling_size_MHz": 5.05, "highest_NQR_line_MHz": 2.76}, "Y": {"Vzz_1e21_V_per_m2": -2.94, "asymmetry": 0.26}, "Pu1": {"Vzz_1e21_V_per_m2": null}, "Pu2": {"Vzz_1e21_V_per_m2": null}, "Pu3": {"Vzz_1e21_V_per_m2": null}, "O1": {"Vzz_1e21_V_per_m2": 3.54, "asymmetry": 0.77, "isotope": "17O", "quadrupole_coupling_size_MHz": 2.19, "highest_NQR_line_MHz": 0.602}, "O2": {"Vzz_1e21_V_per_m2": 5.74, "asymmetry": 0.54, "isotope": "17O", "quadrupole_coupling_size_MHz": 3.55, "highest_NQR_line_MHz": 1.01}, "O3": {"Vzz_1e21_V_per_m2": 4.84, "asymmetry": 0.79, "isotope": "17O", "quadrupole_coupling_size_MHz": 3.0, "highest_NQR_line_MHz": 0.822}, "O4": {"Vzz_1e21_V_per_m2": 4.57, "asymmetry": 0.63, "isotope": "17O", "quadrupole_coupling_size_MHz": 2.83, "highest_NQR_line_MHz": 0.795}, "O5": {"Vzz_1e21_V_per_m2": 4.84, "asymmetry": 0.48, "isotope": "17O", "quadrupole_coupling_size_MHz": 3.0, "highest_NQR_line_MHz": 0.863}, "O6": {"Vzz_1e21_V_per_m2": 5.87, "asymmetry": 0.6, "isotope": "17O", "quadrupole_coupling_size_MHz": 3.63, "highest_NQR_line_MHz": 1.03}}}, "structure": {"cell": {"a": 8.601, "b": 8.604, "c": 8.611}, "sites": [["Rb", "8k", 0.25, 0.25, 0.25], ["Y", "2a", 0, 0, 0], ["Pu", "2b", 0, 0.5, 0.5], ["Pu", "2c", 0.5, 0.5, 0], ["Pu", "2d", 0.5, 0, 0.5], ["O", "4e", 0.2639, 0, 0], ["O", "4f", 0.2632, 0.5, 0], ["O", "4g", 0, 0.2669, 0], ["O", "4h", 0, 0.2552, 0.5], ["O", "4i", 0, 0, 0.2676], ["O", "4j", 0.5, 0, 0.2709]], "relaxed_in": "r²SCAN+U (U = 1 eV on Pu)", "starting_structure": "a calculated one from the Alexandria database"}, "ground_state": {"method": "r²SCAN+U", "program": "dft", "energy_above_hull_meV_per_atom": 45, "magnetic_order": "antiferromagnetic"}, "notes_on_the_results": {"notes": ["In 10²¹ V/m², Vzz comes out as +31.9 (asymmetry 0.62) at Pu1, +13.7 (asymmetry 0.23) at Pu2 and −10.7 (asymmetry 0.35) at Pu3. That isn't given as a value, since the f shell may be partly filled, and this calculation can't be relied on for which of its orbitals are filled.", "The gradients are those of the magnetic state, whose order, uneven filling of the orbitals or slight distortion can give a site a gradient or an asymmetry that the structure's symmetry forbids. Where it makes a site's atoms differ, the largest is given. Vzz runs from ±1.16 to 1.56 at Rb, from +5.57 to +5.74 at O2 and from +4.36 to +4.57 at O4. An NQR line leaves out the hyperfine field of that order, which would split it.", "The remaining notes are on the crystal's structure and ground state.", "The crystal's relaxation began in space group Im-3m with 20 atoms in the primitive cell, and didn't keep that symmetry.", "The ground state's moments on plutonium are the spins alone, without the orbital moments that spin–orbit coupling brings. The real moments on plutonium, and their order, may be quite different, or they may vanish.", "The electrons with a U may settle in several states, and this is the lowest that a search found in this cell.", "The ground state's band edges weren't searched for again with spin–orbit coupling, so its gap with that may be too wide."]}, "run_times": {"this_property": ["r²SCAN+U single point with electric field gradients (40 atoms, 75 k-points, spin-polarised): 7.8 min on 16 vCPUs (Intel Xeon)."]}}